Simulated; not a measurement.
{"formula": "Sc8As3PTe4", "space_group": "R-3m", "property": "electric field gradients and quadrupole couplings", "method": {"name": "r²SCAN", "program": "dft", "known_error": "In our tests on 74 crystals, 83 quadrupole couplings of various elements lay typically 10% from the measured ones, and within 25% four times in five, though small ones can be far off."}, "notes": ["The gradients are for atoms at rest. Vzz is the tensor's principal value of largest size. A coupling is the size of eQVzz/h, for the isotope's tabulated quadrupole moment Q (Stone, IAEA, INDC(NDS)-0833, 2021). A site's number counts its element's sites in the structure's order.", "Spin–orbit coupling is left out, which can move the gradients at and beside Te. In our tests it moved some heavy elements' by next to nothing, and Bi's in Bi₂Se₃ by over half."], "caution": "Some of these results are doubtful; see the notes after them.", "structure": {"cell": {"a": 7.924, "c": 20.021}, "sites": [["Sc", "6c", 0, 0, 0.2379], ["Sc", "18h", 0.1632, 0.8368, 0.5702], ["As", "9d", 0.5, 0, 0.5], ["P", "3b", 0, 0, 0.5], ["Te", "3a", 0, 0, 0], ["Te", "9e", 0.5, 0, 0]], "relaxed_in": "r²SCAN", "starting_structure": "a calculated one from the Alexandria database"}, "values": {"sites": {"Sc1": {"Vzz_1e21_V_per_m2": 0.26, "asymmetry": 0.0, "isotope": "45Sc", "quadrupole_coupling_size_MHz": 1.4, "highest_NQR_line_MHz": 0.299}, "Sc2": {"Vzz_1e21_V_per_m2": 0.23, "asymmetry": 0.77, "isotope": "45Sc", "quadrupole_coupling_size_MHz": 1.22, "highest_NQR_line_MHz": 0.244}, "As": {"Vzz_1e21_V_per_m2": -0.33, "asymmetry": 0.38, "Vzz_axis": "at 38° to its shortest bond (to Sc)", "isotope": "75As", "quadrupole_coupling_size_MHz": 2.51, "highest_NQR_line_MHz": 1.28}, "P": {"Vzz_1e21_V_per_m2": 0.14, "asymmetry": 0.0}, "Te1": {"Vzz_1e21_V_per_m2": 4.13, "asymmetry": 0.0}, "Te2": {"Vzz_1e21_V_per_m2": 4.76, "asymmetry": 0.39}}}, "ground_state": {"method": "r²SCAN", "program": "dft", "energy_above_hull_meV_per_atom": 38, "magnetic_order": "none"}, "notes_on_the_results": {"notes": ["By Löwdin's projections, As's p orbital along the axis of Vzz holds 1.39 electrons, and the two across it 1.40 each on average. These counts move charge from anions to cations, so they compare only between sites with like neighbours, and to about 0.03 electron. In our tests an imbalance of under 0.2 electron followed the gradient poorly.", "At Sc1, Sc2, P, Te1 and Te2, a coarser mesh of k-points may change the gradient by up to a quarter, or by 0.04 × 10²¹ V/m² where it is small."]}, "run_times": {"this_property": ["r²SCAN single point with electric field gradients, 2 runs (16 atoms): 12 s (320 k-points) and 28 s (8×8×8 k-mesh) on 16 vCPUs (AMD EPYC).", "r²SCAN single point (16 atoms, 700 k-points): 31 s on 16 vCPUs (AMD EPYC).", "Together these used 19 vCPU-minutes."]}}